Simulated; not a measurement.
{"formula": "MnC6N2H4Br2", "space_group": "P2_1", "property": "magnetic ground state among collinear orders", "method": {"name": "r²SCAN+rVV10", "program": "dft", "known_error": "On insulators without a U in our tests, it told rightly whether a magnet has a net moment or is an antiferromagnet in 124 of 135, missed measured ordered moments by 0.4 μB on average, and gave an order to 9 of 22 that really have none. Its competing phases and elements may have used one too. Put on one zero, their energies agreed within 0.13 meV per atom in nine of ten, but about one magnetic run in fifty ended in another state."}, "notes": ["The moments are spins alone, and a site's is that within a sphere whose radius is about 0.4 of its atom's shortest bond.", "Without a U, the gap in r²SCAN+rVV10 of a compound with moments on an open d shell can be several times too narrow."], "caution": "Some of these results are doubtful; see the notes after them.", "values": {"magnetic_order": "antiferromagnetic", "kind_of_order_is_decided_in_this_method": true, "net_moment_μB_per_formula_unit": 0.0, "site_moments_μB": {"Mn": [4.17, -4.17]}, "list_of_orders": [{"order": "the ground state's order (spins opposed in all of the Mn–Mn pairs at 3.80 Å, none at 7.05 Å and half at 8.38 Å)", "energy_meV_per_magnetic_atom": -4.5}, {"order": "spins opposed in all of the Mn–Mn pairs at 3.80 Å, none at 7.05 Å and none at 8.38 Å", "energy_meV_per_magnetic_atom": -4.5}, {"order": "spins opposed in all of the Mn–Mn pairs at 3.80 Å, all at 7.05 Å and half at 8.38 Å", "energy_meV_per_magnetic_atom": -4.4}, {"order": "spins opposed in all of the Mn–Mn pairs at 3.80 Å, none at 7.05 Å and all at 8.38 Å", "energy_meV_per_magnetic_atom": -4.3}, {"order": "parallel spins", "energy_meV_per_magnetic_atom": 0}]}, "structure": {"cell": {"a": 3.795, "b": 16.433, "c": 7.052, "beta": 96.02}, "sites": [["Mn", "2a", 0.0302, 0, 0.117], ["C", "2a", 0.012, 0.2368, 0.7314], ["C", "2a", 0.0002, 0.6656, 0.1563], ["C", "2a", 0.0488, 0.812, 0.1858], ["C", "2a", 0.0345, 0.3788, 0.5361], ["C", "2a", 0.0908, 0.2337, 0.5418], ["C", "2a", 0.0995, 0.3064, 0.4441], ["N", "2a", -0.035, 0.3817, 0.7187], ["N", "2a", 0.0077, 0.6091, 0.0598], ["H", "2a", 0.1096, 0.8164, 0.0393], ["H", "2a", 0.0422, 0.4366, 0.4628], ["H", "2a", 0.1435, 0.176, 0.4759], ["H", "2a", 0.1607, 0.3084, 0.2978], ["Br", "2a", 0.4326, 0.563, 0.6608], ["Br", "2a", 0.4851, 0.9389, 0.8885]], "relaxed_in": "r²SCAN+rVV10", "starting_structure": "a measured one from the Crystallography Open Database"}, "ground_state": {"method": "r²SCAN+rVV10", "program": "dft", "energy_above_hull_meV_per_atom": 248}, "notes_on_the_results": {"notes": ["By their coarse meshes of k-points, the list's energies can be several meV off.", "Spins are opposed in all of the Mn–Mn pairs at 3.79 Å. The spins form alternating (112) layers, 2.4 Å apart.", "This is the lowest state found from 12 collinear starts. The list's distances and energies, per Mn, are from rougher runs with fewer k-points, on the structure relaxed from parallel spins. With the two compared states relaxed and with the full k-points, this state lies 4.4 meV per Mn below parallel spins. The list leaves out further states, from −4.3 up."]}}